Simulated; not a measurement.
{"property": "capture of carriers at a defect's level", "host": "monoclinic HfO₂", "formula": "HfO2", "space_group": "P2_1/c", "defect": "Lu on a site of Hf next to Ti on a site of Hf", "symbol": "Lu_Hf–Ti_Hf", "level": "(-1/-2)", "series": ["Capture at the levels of Lu_Hf–Ti_Hf in monoclinic HfO₂", "Capture at the (-1/-2) level of Lu_Hf in monoclinic HfO₂, alone and with a neighbouring defect", "Capture at the (-1/-2) level of Ti_Hf in monoclinic HfO₂, alone and with a neighbouring defect"], "method": "Every value is calculated by DFT, and not measured, in our plane-wave PAW DFT code. Each is under its method's name: the screened hybrid HSE06; DD-r²SCAN, which is r²SCAN with a share of 1/ε∞ = 0.22 of unscreened exact exchange; the middle-range hybrid HISS; or plain r²SCAN, whose gap is too narrow. The cell has 144 sites, on r²SCAN's lattice, with one mean-value k-point and smooth cutoffs centred on 510 eV (HSE06 and HISS) and 540 eV (DD-r²SCAN and r²SCAN). Each charge's start came from a search of many sites, shapes and spins in r²SCAN and HSE06, on an earlier build. HSE06 relaxed those starts. To find two states that a downhill path joins, one charge's structure is then given the other charge and relaxed. Each method relaxed both states at those spins, and followed each along the line through the minima, with closed shells kept unpolarised. Lower electronic states were searched for at both minima's structures, and not at the other points. The points take a looser SCF tolerance than the default, which moved a test's energy by under 0.2 meV. Where the carrier leaves its orbital on the defect, the difference of the two curves is extended as a straight line. Levels have Kumagai and Oba's correction (Phys. Rev. B 89, 195205), and count from that method's own band edges. The ions beyond the cell are added, as a second vibration that a point charge displaces, to the relaxation energies, Huang–Rhys factors, light, barriers and cross-sections. Cross-sections follow Alkauskas, Yan and Van de Walle (Phys. Rev. B 90, 075202), on each method's anharmonic curves. All take HSE06's electron–phonon coupling with the bands within 26 meV of the edge, uncorrected for the cell's charge, and a point charge's Sommerfeld factor at HSE06's harmonic mean mass. That analysis is by our own code. There is no spin–orbit coupling, dispersion term, vibrational entropy or narrowing of the gap by vibrations.", "lab_check": {"result": "This kind missed most of the marks that were set before it was compared with measurements. Only its levels passed. The figures are HSE06's, mostly for Si, Ge and GaN, and no gate oxide or silicon nitride was checked.", "levels": "Passed in HSE06 and DD-r²SCAN, and missed in the other two. 55 of 57 were found, and missed by 0.13 eV on average (10% of the gap), and by up to 0.67. DD-r²SCAN's missed by 0.13, HISS's by 0.18 and r²SCAN's by 0.28. Differences within a host missed by 0.14 eV, which is 90% of their mean size, though those over 0.2 eV had the right sign in 93% of pairs. The only three in oxides (Ga₂O₃ and ZnO) were all about 0.4 eV too shallow (34 to 71% of their depth). HSE06's gaps of GaN and AlN are 8% too narrow, and the other hybrids' 5 to 16% too wide. Oxides' gaps may be further off.", "relaxation_energies": "Missed. 20 were too large by 0.17 eV on average (53% of the measured mean), as an offset and not a factor, and the other hybrids' were larger still. In GaN about 0.07 eV of that comes from how the measured ones are defined. Changes within a host were good to 28%, and those over 0.1 eV had the right sign in 96% of pairs. Ten phonon energies were 37% too low, largely as they leave out the ions beyond the cell.", "light": "Missed. All 16 energies were too low, by 0.45 eV on average (17%; DD-r²SCAN's missed by 12% and HISS's by 11%) and by up to 1.3 in ZnO, though changes over 0.2 eV within a host all had the right sign. Ten widths in GaN were within 11% on average, but their order was unreliable.", "cross_sections": "Missed badly. 30 of 44 got a value. The 16 that release under three times their relaxation energy were off by a median factor of 10, and by up to 10⁵. The other 14 were off by a median factor of about 6,000, and by up to 10¹⁰ or more, nearly all too low, as were all 7 at attractive centres.", "barriers": "Missed. The cross-sections' own had a value for only 11, which missed by 0.02 eV on average, or as much as their size. Of the 16 classical barriers on the curves, 8 were under 0.1 eV, and the rest were 0.12 to 2.3 eV. So a high barrier or a small cross-section here doesn't show that the real capture is slow."}, "known_error": "A random sample, of 69 levels of 25 defects, was repeated in HSE06 in a cell about twice as large, at one k-point. In gaps over 2 eV the levels moved by 0.3% of the gap on average, the relaxation energies by 1.5% of their mean and the barriers by 5% of theirs. In narrower gaps those were 1.3%, 7% and 27%, the last mostly in a few cases. Cross-sections typically moved under twofold, but at worst by over 10⁵ (in Ge). By the later, fuller set of those repeats, about one in nine distances between the minima, and one in seven Huang–Rhys factors, moved by 10% or more. Searching 26 crossings in all coordinates changed their barriers by about 20% of their mean, and lowered 5 by over 0.1 eV. In a small cell, VASP's HSE06 repeated 172 sums of the two relaxation energies to 0.3% of their mean in the wider gaps, and to 0.5% in the narrower. In one more it ended in another electronic state, and was 55% higher. A barrier that rests on an extended curve is rough. Searching 61 defects again, with three times the random moves, found a lower state at 7 of their 183 stable charges (4%).", "definitions": "Q is the mass-weighted distance along the straight line from the higher charge's minimum (x = 0) to the lower's (x = 1). A charge's relaxation energy is its energy at the other's structure above its own minimum. Its phonon energy is from the cell's curvature along Q about that minimum, and its Huang–Rhys factor counts the phonons in its relaxation. A barrier on the curves is the least classical energy at which the two states meet, with the carrier at its band's edge. Tunnelling or a crossing off the line can make a real activation energy far lower, and a repulsive centre's field adds to it. Marcus's is (released − λ)²/4λ, for the mean relaxation energy λ, where the two are within twofold. A capture is inverted if it releases more than the final charge's relaxation energy. Light's energies are vertical ones, between the level and that band's edge. They're given where they lie in the gap and both charges keep the carrier on the defect, and don't show that it glows. A width is at half height, for a Gaussian. It takes one vibration along the line for all those in the cell, and so is narrower than they would give wherever soft and stiff ones both take part. A cross-section is for direct capture by many phonons alone, into one final structure, and is the coefficient over √(3kT/m), with the density-of-states mass. It leaves out capture through excited or hydrogen-like states, other vibrations, Auger capture and light, so a real one can be far larger. The carrier is taken to be in its band, though many oxides trap holes by themselves. A host's atom between the sites, with an empty site beside it, has sometimes just swung aside by about 1 Å, with its bonds whole. A small v is a vacancy.", "notes_with_values_in_HSE06_unless_they_name_another_method": ["In this host HSE06 traps a hole with no defect, about 0.11 eV from its band's edge. So a defect binds one only by as much as its level is deeper than that.", "Some of these results are doubtful; see the notes after them."], "band_gap_eV": {"HSE06": 5.72, "DD-r²SCAN": 6.58, "HISS": 6.58, "r²SCAN": 4.59}, "level_above_valence_band_eV": {"HSE06": 4.06, "DD-r²SCAN": 4.38, "HISS": 4.26, "r²SCAN": 3.62}, "distance_between_the_minima_u½Å": {"HSE06": 1.58, "DD-r²SCAN": 1.63, "HISS": 1.67, "r²SCAN": 1.47}, "longest_move_of_an_atom_Å": {"HSE06": 0.13, "DD-r²SCAN": 0.14, "HISS": 0.14, "r²SCAN": 0.12}, "part_of_each_relaxation_energy_from_ions_beyond_the_cell_eV": 0.28, "states": [{"charge": -1, "net_spin_μB": 0, "structure_in_HSE06": "One Lu lies on a 7-fold site of Hf, with 7 O at 2.14 to 2.33 Å. One Ti lies on a 7-fold site of Hf, with 7 O at 1.80 to 2.44 Å. Those two atoms are 3.80 Å apart.", "relaxation_energy_eV": {"HSE06": 1.03, "DD-r²SCAN": 1.07, "HISS": 1.13, "r²SCAN": 0.91}, "phonon_energy_meV": {"HSE06": 52, "DD-r²SCAN": 52, "HISS": 53, "r²SCAN": 51}, "Huang_Rhys_factor": {"HSE06": 18.0, "DD-r²SCAN": 18.0, "HISS": 19.0, "r²SCAN": 16.0}}, {"charge": -2, "net_spin_μB": 1, "structure_in_HSE06": "One Lu lies on a 7-fold site of Hf, with 7 O at 2.14 to 2.35 Å. Those two atoms are 3.83 Å apart.", "relaxation_energy_eV": {"HSE06": 1.07, "DD-r²SCAN": 1.11, "HISS": 1.19, "r²SCAN": 0.89}, "phonon_energy_meV": {"HSE06": 50, "DD-r²SCAN": 50, "HISS": 51, "r²SCAN": 49}, "Huang_Rhys_factor": {"HSE06": 19.0, "DD-r²SCAN": 20.0, "HISS": 21.0, "r²SCAN": 16.0}}], "electron_capture": {"reaction": "Lu_Hf–Ti_Hf(-1) + e⁻ → Lu_Hf–Ti_Hf(-2)", "centre": "repulsive", "energy_released_eV": {"HSE06": 1.66, "DD-r²SCAN": 2.2, "HISS": 2.31, "r²SCAN": 0.97}, "barrier_rests_on_an_extended_curve_in": "DD-r²SCAN and r²SCAN", "barrier_on_the_curves_eV": {"HSE06": 0.08, "r²SCAN": 0.0}, "Marcus's_barrier_eV": {"HSE06": 0.09, "DD-r²SCAN": 0.28, "HISS": 0.29, "r²SCAN": 0.0}, "emitted_light_eV": {"HSE06": 0.59, "DD-r²SCAN": 1.09, "HISS": 1.12, "r²SCAN": 0.08}, "its_width_at_0_K_eV": {"DD-r²SCAN": 0.61, "HISS": 0.64}, "absorbed_light_that_frees_the_carrier_eV": {"HSE06": 2.68, "DD-r²SCAN": 3.26, "HISS": 3.45, "r²SCAN": 1.87}, "direct_multiphonon_cross_section_at_300_K_cm²": {"HSE06": 1.5e-17, "DD-r²SCAN": 3.8e-19, "HISS": 4.1e-19, "r²SCAN": 8.4e-17}, "its_range_among_the_hybrids_in_decades": 1.6, "in_HSE06": {"coupling_eV_per_u½Å": 0.039, "coupling_taken_at": "Lu_Hf–Ti_Hf(-2)", "Sommerfeld_factor_at_300_K": 0.009, "coefficient_at_300_K_cm³_per_s": 1.4e-10, "cross_section_cm²": {"150 K": 3e-18, "450 K": 3.7e-17}, "its_activation_energy_near_300_K_eV": 0.06}}, "hole_capture": {"reaction": "Lu_Hf–Ti_Hf(-2) + h⁺ → Lu_Hf–Ti_Hf(-1)", "centre": "attractive", "energy_released_eV": {"HSE06": 4.06, "DD-r²SCAN": 4.38, "HISS": 4.26, "r²SCAN": 3.62}, "barrier_on_the_curves_eV": {"HSE06": "over 2.5", "DD-r²SCAN": "over 2.5", "HISS": "over 2.5"}, "Marcus's_barrier_eV": {"HSE06": 2.18, "DD-r²SCAN": 2.49, "HISS": 2.07, "r²SCAN": 2.06}, "emitted_light_eV": {"HSE06": 3.04, "DD-r²SCAN": 3.32, "HISS": 3.13, "r²SCAN": 2.71}, "its_width_at_0_K_eV": {"HSE06": 0.56, "DD-r²SCAN": 0.57, "HISS": 0.59, "r²SCAN": 0.54}, "absorbed_light_that_frees_the_carrier_eV": {"HSE06": 5.13, "DD-r²SCAN": 5.49, "HISS": 5.45, "r²SCAN": 4.51}, "doubts_on_the_cross_section": "In HSE06 the capture releases over three times its relaxation energy, where one vibration gives far too little, and other routes usually take over. The coupling along the line is very weak, as it is where symmetry forbids it, so other vibrations, or a band just past the edge, may carry the capture. An attractive centre often captures much faster through its hydrogen-like states.", "direct_multiphonon_cross_section_at_300_K_cm²": {"HSE06": "under 1e-24", "DD-r²SCAN": "under 1e-24", "HISS": "under 1e-24", "r²SCAN": "under 1e-24"}, "in_HSE06": {"coupling_eV_per_u½Å": 0.0003, "coupling_taken_at": "Lu_Hf–Ti_Hf(-1)", "Sommerfeld_factor_at_300_K": 30.0}}, "agreement_between_methods": {"the_level_lies": {"in the gap's upper half": "HSE06, DD-r²SCAN, HISS and r²SCAN"}, "the_lower_barrier_on_the_curves_is": {"the electron's": "HSE06, DD-r²SCAN, HISS and r²SCAN"}, "the_electron's_capture_is": {"inverted": "HSE06, DD-r²SCAN, HISS and r²SCAN"}, "the_hole's_capture_is": {"inverted": "HSE06, DD-r²SCAN, HISS and r²SCAN"}, "range_of_λ_among_the_hybrids_as_percent_of_its_mean": 11}, "atoms_in_HSE06": {"orbital_that_takes_the_carrier": "By Löwdin's projections at x = 0.5 and one k-point, which can make like atoms differ, it has 85% on Ti1 (mostly d), and 0% on the half of the atoms that is furthest from the defect.", "bonds_and_near_distances_that_change_most_Å_from_-1_to_-2": ["O1–Ti1 1.801 → 1.937", "O2–Ti1 1.911 → 2.028", "O4–Hf2 2.310 → 2.201", "Hf1–O1 2.160 → 2.052", "O4–Ti1 2.091 → 2.196", "O1–Lu1 2.221 → 2.144"], "columns": "atom | place at x = 0, in Å from the defect's middle | move to x = 1, in Å | moments at x = 0 and 1, in μB | Bader charges likewise", "nearest_atoms": ["Lu1 | -1.39 1.27 0.23 | 0.02 -0.01 0.01 | 0.00 0.00 | 2.24 2.23", "Ti1 | 1.39 -1.27 -0.23 | 0.06 -0.01 -0.01 | 0.00 0.88 | 2.42 2.09", "O1 | 0.45 0.07 0.52 | 0.01 0.11 0.02 | 0.00 0.01 | -1.25 -1.35", "O2 | -0.16 -2.36 -0.48 | -0.05 -0.05 -0.02 | 0.00 0.01 | -1.30 -1.35", "O3 | 0.75 -0.65 -2.03 | -0.01 0.03 -0.06 | 0.00 0.01 | -1.32 -1.35", "O4 | 2.11 -2.66 1.15 | 0.02 -0.09 0.08 | 0.00 0.02 | -1.39 -1.41", "O5 | 2.99 -0.22 -1.12 | 0.07 0.05 -0.06 | 0.00 0.01 | -1.39 -1.41", "O6 | -0.20 2.87 -0.52 | -0.02 0.03 0.01 | 0.00 0.00 | -1.37 -1.37", "O7 | -2.10 -0.24 -1.23 | -0.01 0.00 0.00 | 0.00 0.00 | -1.41 -1.42", "O8 | -0.60 1.96 2.18 | -0.02 0.01 0.03 | 0.00 0.00 | -1.37 -1.37", "O9 | -3.02 2.46 1.27 | -0.01 0.00 0.00 | 0.00 0.00 | -1.42 -1.42", "O10 | 2.58 -2.85 -1.42 | 0.01 0.00 0.01 | 0.00 0.01 | -1.39 -1.40", "O11 | -2.55 -0.30 1.47 | -0.01 0.00 0.00 | 0.00 0.00 | -1.41 -1.41", "O12 | -2.57 2.38 -1.44 | 0.00 0.00 -0.01 | 0.00 0.00 | -1.41 -1.42", "Hf1 | 1.09 0.86 2.43 | -0.02 -0.01 -0.04 | 0.00 0.01 | 2.76 2.75"]}, "curves_in_HSE06": {"columns": "x | Q in u½Å | the cell's energy in eV above its own minimum, of Lu_Hf–Ti_Hf(-1) | of Lu_Hf–Ti_Hf(-2). Brackets mark a point that the curve leaves out, as one charge's electrons are changing their state there or before it, and a dash one that wasn't obtained.", "points": ["-1.64 | -2.59 | 2.624 | –", "-1.24 | -1.96 | 1.420 | –", "-0.84 | -1.32 | 0.618 | (2.549)", "-0.42 | -0.67 | 0.152 | 1.613", "0.00 | 0.00 | 0.000 | 0.782", "0.25 | 0.40 | 0.049 | 0.435", "0.50 | 0.79 | 0.193 | 0.191", "0.75 | 1.19 | 0.425 | 0.047", "1.00 | 1.58 | 0.741 | 0.000", "1.43 | 2.26 | 1.467 | 0.135", "1.91 | 3.02 | 2.533 | 0.594", "2.40 | 3.80 | 3.906 | 1.396", "2.92 | 4.62 | 5.651 | 2.597"]}, "host_crystal": {"primitive_cell_Å": ["5.1136 0.0000 -0.0068", "0.0000 5.1816 0.0000", "-0.8647 0.0000 5.2237"], "supercell_matrix": [[-1, 2, -1], [1, 2, 1], [2, -1, -1]], "nearest_image_Å": 12.4, "means_over_directions_in_r²SCAN": {"optical_permittivity": 4.55, "static_permittivity": 17.6, "mean_longitudinal_optical_phonon_meV": 83}, "masses_of_one_band_and_valley_in_HSE06": {"electron": {"density_of_states": 1.6, "harmonic_mean": 1.3}, "hole": {"density_of_states": 3.1, "harmonic_mean": 2.7}}}, "notes_on_the_results": {"notes_with_values_in_HSE06_unless_they_name_another_method": ["In the search for starts this pair at -2 lay above its separated parts at every Fermi level, so there it isn't bound, and would last only while they can't move."]}, "run_times": ["HSE06 relaxation and search for lower electronic states in our DFT code, 3 runs (144 atoms): 30 to 66 s each on one H100.", "HSE06 in our DFT code: both charges' relaxations, the points of both curves, and the searches for lower electronic states (144 atoms): 296 s on one H100.", "HSE06 relaxation of the perfect supercell, and band edges in the primitive cell, in our DFT code (144 atoms): 19 s on one H200.", "HSE06 electron–phonon couplings with the band edges in our DFT code (144 atoms): 200 s on one H100.", "DD-r²SCAN in our DFT code: both charges' relaxations, the points of both curves, and the searches for lower electronic states (144 atoms): 378 s on one H100.", "DD-r²SCAN relaxation of the perfect supercell, and band edges in the primitive cell, in our DFT code (144 atoms): 17 s on one H200.", "HISS in our DFT code: both charges' relaxations, the points of both curves, and the searches for lower electronic states (144 atoms): 352 s on one H100.", "HISS relaxation of the perfect supercell, and band edges in the primitive cell, in our DFT code (144 atoms): 49 s on one H200.", "r²SCAN in our DFT code: both charges' relaxations, the points of both curves, and the searches for lower electronic states (144 atoms): 1,599 s on 32 vCPUs (AMD EPYC 9755).", "r²SCAN relaxation of the perfect supercell, and band edges in the primitive cell, in our DFT code (144 atoms): 20 s on 32 vCPUs (AMD EPYC)."]}